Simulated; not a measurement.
{"fragment": "SiN", "formula": "SiN", "face": "Mo(110)", "about": "Part of a survey of atoms and small clusters of C, B, Si and P, some with N or O, which a precursor or co-reactant might leave in the thermal atomic layer deposition of Mo on itself. The slab was cut from the crystal at rev-vdW-DF2's lattice (a = 3.149 Å), and is 6.7 Å thick, with its lowest 50% of atoms held. In rev-vdW-DF2's tests of this slab with Cl, CO and an adatom, a finer k-mesh than the energies' moved an energy of adsorption by up to 0.03 eV (1.5%), a wider cell (where the site was the same) by 0.02 eV (0.8%), and more held layers by 0.02 eV (0.9%), where the percentages are of those energies' mean size. ", "method": "Plane-wave PAW DFT. rev-vdW-DF2 made the structures and vibrations, from starts that learned potentials proposed, and r²SCAN+rVV10, optB88-vdW and RPBE are single points on those structures. optB88-vdW is close kin to rev-vdW-DF2, so their agreement shows little, and RPBE has no dispersion, so it binds large fragments too weakly. A star marks what is adsorbed. Each fragment is alone in its cell on a clean face, where a film that grows is crowded and rough. Energies are electronic, with no zero-point energy unless they say so. The slab is Mo64, with its lowest 32 atoms held, in a cell of 1.12 nm² by 22.5 Å, with a dipole correction. Its k-mesh is 2×2 shifted for structures and 3×3 for energies, which are extrapolated from a Gaussian smearing of 0.2 eV. Each energy had a search for lower electronic states. rev-vdW-DF2's also tested for a magnet, and the other methods have spin only where it found one. Free molecules and solids were relaxed in rev-vdW-DF2 too, in cells and meshes of their own, and each method has one cutoff for them and the slab. Atoms count as bonded within 1.22 times the sum of their covalent radii plus 0.1 Å, and hollows of different stacking aren't told apart. Wavenumbers are with the slab held still, so by the reduced mass the stretch of a bond to one of its atoms is too low, by up to about half where that atom is much the lighter.", "search": "The learned potential PET-MAD relaxed 40 starts, which were made by docking it at random sites. It then tried 16 changes to the lowest. Another learned potential relaxed 48 more starts. DFT relaxed 2 of the proposed structures.", "known_errors": ["Against 9 binding energies of H, O and small molecules on Ru, Rh and Ir, derived from measurements, the mean absolute error was 0.33 eV (29% of the mean size) in rev-vdW-DF2, 0.49 (43%) in r²SCAN+rVV10, 0.33 (29%) in optB88-vdW and 0.29 (25%) in RPBE. In rev-vdW-DF2, all of them were too strong. RPBE's error is mostly that of NH₃ and two alkanes, which it binds too weakly or not at all. In rev-vdW-DF2, 7 differences between them of over 0.2 eV (0.61 on average) were 25% off, and 100% had the right sign. So rev-vdW-DF2 missed our pass mark (0.2 eV and 25%, with differences under 50% off and 85% right in sign). Trends between faces are barely tested. No measured case had a halogen, a precursor or a large ligand, or was on Mo or a compound.", "No measured case had B, Si, P, a bare cluster or a C–C scission, and the error in an energy of formation grows with each atom.", "A random 75 early fragments were searched again, about three times as hard and from another seed. In rev-vdW-DF2 that found a state over 0.1 eV lower (3% of a mean formation energy) in 6 of them, by at most 0.8 eV. The larger ones among them had had about 50 to 65 starts on PET-MAD, where later ones have 112."], "formation_energy_eV": {"reaction": "NH3(g) + SiH4(g) → SiN* + 3.5 H2(g)", "rev-vdW-DF2": -1.69, "r²SCAN+rVV10": -1.61, "optB88-vdW": -1.64, "RPBE": -0.99, "range": "0.70 eV, 47% of their mean size (0.08 eV without RPBE)", "signs": "agree"}, "in_rev-vdW-DF2": {"bonded": "N to 3 Mo; Si to 3 Mo", "bonds_to_the_slab_Å": {"N1–Mo(s)": [2.06, 2.12, 2.12], "Si2–Mo(s)": [2.58, 2.63, 2.68]}, "own_bonds_Å": {"N1–Si2": 1.82}, "bader_charge_e": -1.09, "bader_charges_e": {"N1": -1.61, "Si2": 0.52}, "work_function_eV": {"clean": 4.84, "with_it": 4.87}, "d_band_centre_of_the_bonded_atoms_when_clean_eV": -0.21, "largest_move_of_a_slab_atom_Å": 0.19, "wavenumbers_cm-1": "154 194 272 343 456 618", "poses_and_their_eV_above_it_on_the_structures_mesh": [["N to 3 Mo; Si to 3 Mo", 0.0], ["N to 3 Mo; Si to 3 Mo", 0.04]], "structure_Å": "N1 0.00 0.00 1.32; Si2 -0.07 1.69 1.99; Mo(s) -0.29 -1.67 0.15; Mo(s) -1.40 0.83 -0.04; Mo(s) 1.52 0.75 0.06; Mo(s) 0.57 3.35 0.05"}, "run_times": ["a search for a fragment's poses with the learned potential PET-MAD (66 atoms): 87 s on 16 vCPUs (AMD EPYC).", "relaxations with a learned potential, and not DFT (66 atoms): 5 s on one shared H100.", "rev-vdW-DF2 relaxation of a slab, 3 runs (64 to 66 atoms): 29 to 53 s each on 16 vCPUs (AMD EPYC).", "rev-vdW-DF2 single point on a slab, with a search for lower electronic states, 3 runs (64 to 66 atoms): 19 to 280 s each on 16 vCPUs (AMD EPYC).", "r²SCAN+rVV10 single point on a slab, with a search for lower electronic states, 2 runs (64 to 66 atoms): 123 to 128 s each on 16 vCPUs (AMD EPYC).", "optB88-vdW single point on a slab, with a search for lower electronic states, 2 runs (64 to 66 atoms): 37 to 81 s each on 16 vCPUs (AMD EPYC, Intel Xeon).", "RPBE single point on a slab, with a search for lower electronic states, 2 runs (64 to 66 atoms): 32 to 47 s each on 16 vCPUs (AMD EPYC).", "rev-vdW-DF2 force constants of an adsorbate by finite differences in the DFT code (66 atoms): 136 s on 16 vCPUs (AMD EPYC)."]}